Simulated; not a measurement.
{"formula": "YMgAlSe4", "space_group": "Imma", "property": "spin–orbit splittings at the band edges", "method": {"name": "r²SCAN with spin–orbit coupling", "program": "dft", "known_error": "In our tests on 11 semiconductors with no atom heavier than tellurium, r²SCAN's split-off energies were typically 5% under the measured ones (in Carrier and Wei, arXiv:cond-mat/0403409), while its gaps are usually too narrow, and its spin splittings have had only one test against measurement (Sakano et al., arXiv:1205.3005)."}, "notes": ["The bands, and so the gap, were made self-consistent with spin–orbit coupling, with no atom moved.", "The crystal has an inversion, which with time reversal keeps every level twofold, so no band's spins are split."], "caution": "Some of these results are doubtful; see the notes after them.", "values": {"r²SCAN_gap_without_the_coupling_eV": 1.05, "r²SCAN_gap_with_the_coupling_eV": 0.93, "valence_top_at": "Γ", "conduction_bottom_at": "Γ", "valence_spin_splitting_meV": 0, "valence_spin_splitting_coefficient_α_eV_Å": 0, "conduction_spin_splitting_meV": 0, "conduction_spin_splitting_coefficient_α_eV_Å": 0}, "structure": {"cell": {"a": 7.867, "b": 7.874, "c": 11.121}, "sites": [["Y", "4c", 0.25, 0.25, 0.25], ["Mg", "4a", 0, 0, 0], ["Al", "4e", 0, 0.25, 0.619], ["Se", "8h", 0, 0.0065, 0.7524], ["Se", "8i", 0.2408, 0.25, 0.9963]], "relaxed_in": "r²SCAN+rVV10", "starting_structure": "a calculated one from the Alexandria database"}, "ground_state": {"method": "r²SCAN+rVV10", "program": "dft", "energy_above_hull_meV_per_atom": 58, "magnetic_order": "none"}, "notes_on_the_results": {"notes": ["Without the coupling, the valence edge at Γ has three levels within 80 meV. With it, the second pair of levels there lies 42 meV lower than the first, and the third 414 meV lower. The closest fit to one threefold level has a split-off energy of 388 meV. That doesn't count as a value, since without the coupling another level lies only 276 meV beyond them, and may be among those pairs.", "Without the coupling, the conduction edge isn't a threefold level that lies clear of the other bands, so it gets no split-off energy.", "The remaining notes are on the crystal's structure and ground state.", "At its size, the gap in r²SCAN+rVV10 is typically 20 to 40% too narrow, by our tests, and can be under half the real one."]}, "run_times": {"this_property": ["r²SCAN single point, 2 runs (14 atoms): 8 s (3×3×3 k-mesh) and 18 s (5×5×5 k-mesh) on 4 vCPUs (AMD EPYC).", "r²SCAN single point with band energies (14 atoms, 3×3×3 k-mesh, bands at 47 k-points): 10 s on 16 vCPUs (AMD EPYC).", "r²SCAN single point with band energies (14 atoms, 3×3×3 k-mesh, bands at 5 k-points): 11 s on 4 vCPUs (AMD EPYC).", "r²SCAN+SOC single point with band energies (14 atoms, 3×3×3 k-mesh, with a search for the band edges over many further k-points): 11 s on 16 vCPUs (AMD EPYC).", "Together these used 8.1 vCPU-minutes."]}}